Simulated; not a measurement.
{"formula": "Cu6SnWS8", "space_group": "F-43m", "property": "Seebeck coefficient against doping and temperature", "of": {"carriers": "electrons"}, "method": {"name": "Boltzmann equation at a constant relaxation time, on r²SCAN's bands with spin–orbit coupling", "program": "The DFT code and BoltzTraP2 26.3.1", "known_error": "In our tests on 18 doped crystals with gaps under 1 eV in r²SCAN, it missed 76 measured coefficients by 24 μV/K in the median, and nine in ten by under 100."}, "notes": ["BoltzTraP2 interpolated the bands from 44 k-points that symmetry leaves distinct, and misses further points near the edges by about 2 meV.", "Each mass is that of one parabolic band with as many electrons and the same conductivity or Seebeck coefficient. Those are of the electrons alone, and count the undoped crystal's own among them.", "While one sign of carrier conducts, the coefficient depends on how the relaxation time changes with energy, and not on its length. The second set of values has scattering in proportion to the density of states, which in doped crystals missed measurements by more, nearly always falling short, and sometimes had the wrong sign.", "Doping only moves the Fermi level in the static crystal's bands, which is crude at 10²¹ per cm³. Phonon drag and polarons are left out, and whether the crystal can be so doped or so heated isn't calculated.", "The remaining notes are on the crystal's structure and ground state.", "r²SCAN puts Cu's and Ag's filled d levels too high, so such a compound's gap is typically 0.6 to 1.1 eV too narrow, and can close."], "caution": "Some of these results are doubtful; see the notes after them.", "structure": {"cell": {"a": 10.808}, "sites": [["Cu", "24f", 0.2515, 0, 0], ["Sn", "4c", 0.25, 0.25, 0.25], ["W", "4a", 0, 0, 0], ["S", "16e", 0.3803, 0.3803, 0.3803], ["S", "16e", 0.8795, 0.8795, 0.8795]], "relaxed_in": "r²SCAN", "starting_structure": "a calculated one from the Materials Cloud three-dimensional crystals database, as copied in the data set Massive Atomic Diversity"}, "values": {"net_doping_per_cm3": [1e+18, 1e+19, 1e+20, 1e+21], "seebeck_coefficient_microvolt_per_K": {"300 K": [-302, -130, -42, -49], "600 K": [-407, -222, -101, -65], "900 K": [-300, -314, -168, -88]}, "seebeck_coefficient_with_scattering_by_density_of_states_microvolt_per_K": {"300 K": [-245, -82, -7, 141], "600 K": [-340, -155, -27, 92], "900 K": [-379, -235, -76, 50]}, "conductivity_over_relaxation_time_1e18_per_ohm_m_s": {"300 K": [0.11, 1.1, 7.4, 19], "600 K": [0.093, 0.87, 5.6, 16], "900 K": [0.1, 0.51, 3.6, 13]}, "undoped_seebeck_coefficient_microvolt_per_K": {"600 K": -376, "900 K": -160}, "undoped_seebeck_coefficient_with_scattering_by_density_of_states_microvolt_per_K": {"600 K": -612, "900 K": -410}, "undoped_conductivity_over_relaxation_time_1e18_per_ohm_m_s": {"600 K": 0.0043, "900 K": 0.078}, "undoped_carriers_of_each_sign_per_cm3": {"600 K": 3.7e+16, "900 K": 1.1e+18}, "fermi_level_above_the_conduction_band_bottom_eV": {"300 K": [-0.02, 0.06, 0.26, 0.42], "600 K": [-0.11, 0.02, 0.2, 0.39], "900 K": [-0.22, -0.08, 0.12, 0.34]}, "conductivity_mass_in_electron_masses": {"300 K": [0.25, 0.27, 0.38, 1.5], "600 K": [0.3, 0.32, 0.51, 1.8], "900 K": [0.53, 0.56, 0.79, 2.2]}, "seebeck_mass_in_electron_masses": {"300 K": [0.22, 0.23, 0.3, 1.6], "600 K": [0.26, 0.27, 0.39, 1.1], "900 K": [0.39, 0.4, 0.52, 1.0]}, "highest_power_factor_over_relaxation_time_1e10_W_per_m_K2_s": {"300 K": 4.6, "600 K": 7.3, "900 K": 11}, "doping_at_that_power_factor_per_cm3": {"300 K": 9e+20, "600 K": 6e+20, "900 K": 4e+20}, "seebeck_coefficient_at_that_power_factor_microvolt_per_K": {"300 K": -51, "600 K": -74, "900 K": -116}, "with_a_coefficient_of_at_least_100_microvolt_per_K": {"highest_power_factor_over_relaxation_time_1e10_W_per_m_K2_s": {"300 K": 1.8, "600 K": 5.6}, "doping_at_that_power_factor_per_cm3": {"300 K": 9e+18, "600 K": 1e+20}, "seebeck_coefficient_at_that_power_factor_microvolt_per_K": {"300 K": -135, "600 K": -101}}, "gap_of_these_bands_eV": 0.74}, "ground_state": {"method": "r²SCAN", "program": "dft", "energy_above_hull_meV_per_atom": 0, "magnetic_order": "none"}, "notes_on_the_results": {"notes": ["The undoped crystal's own electrons and holes change the coefficient by 10 μV/K or more up to 10¹⁸ per cm³ at 900 K, and the second set's often at heavier doping and lower temperature too. Those values hang on the gap, and on giving electrons and holes the same relaxation time. r²SCAN usually makes a gap too narrow. HSE06 gives these bands a gap of 1.60 eV.", "The bands have a gap of 0.74 eV, against a gap of 0.77 eV without spin–orbit coupling.", "Within 0.3 eV of their bottom, the conduction bands have minima at Γ (one valley).", "The undoped values hang on the gap, and the coefficient above all on the assumption that electrons and holes have the same relaxation time. At 600 K they hold only for a perfect crystal, since a real one's defects can outnumber so few carriers. At 300 K the gap is too wide for the sums to give them.", "The highest power factor is sought among the dopings of 10¹⁷ to 10²¹ per cm³ that give the coefficient the carriers' own sign, and leave the Fermi level within 0.5 eV of the gap. At 300 and 600 K its coefficient is under 100 μV/K in size, so the carriers' own conduction of heat would leave a poor thermoelectric.", "The remaining notes are on the crystal's structure and ground state.", "Learned potentials relaxed some other structures of this formula and put them higher, and DFT didn't calculate them, so one may still be lower."]}, "run_times": {"this_property": ["r²SCAN+SOC single point with band energies, 3 runs (16 atoms, 4×4×4 k-mesh): from 16 s (bands at 10 k-points) to 82 s (bands at 50 k-points) on 16 vCPUs (AMD EPYC), summing to 2.2 min.", "BoltzTraP2, band interpolation and Boltzmann transport (16 atoms, 26 bands, 44 irreducible k-points): 8 s on 4 vCPUs (AMD EPYC).", "BoltzTraP2, band interpolation and search for valleys (16 atoms, 26 bands, 44 irreducible k-points): 3 s on 4 vCPUs (AMD EPYC).", "Together these used 37 vCPU-minutes."]}}